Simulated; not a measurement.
{"formula": "YAu", "space_group": "Pm-3m", "property": "relaxed structure and ground state", "method": {"name": "revPBE", "program": "dft", "in_general": "The crystal is relaxed with density functional theory in a plane-wave PAW code, using revPBE, a GGA functional, with spin. DFT starts from a learned potential's guess (PET-MAD or PET-OMat) where that lies near the starting structure, and from the starting structure too where the guess goes far. A few collinear magnetic orders are tried wherever a moment survives, and the relaxation keeps the starting symmetry unless such an order lowers it. All this is at 0 K, for perfectly ordered crystals, without zero-point energy, spin–orbit coupling, a Hubbard U or long-range dispersion forces."}, "structure": {"cell": {"a": 3.631}, "sites": [["Y", "1a", 0, 0, 0], ["Au", "1b", 0.5, 0.5, 0.5]], "relaxed_in": "revPBE", "starting_structure": "a measured one from the Crystallography Open Database", "before_relaxation": {"space_group": "Pm-3m", "cell": {"a": 3.559}, "sites": [["Y", "1a", 0, 0, 0], ["Au", "1b", 0.5, 0.5, 0.5]]}}, "values": {"volume_Å3_per_atom": 23.93, "density_g_per_cm3": 9.92, "formation_energy_eV_per_atom": -0.867, "band_gap_eV": 0.0, "magnetic_order": "none"}, "measured": ["Measured at an unlisted temperature: a = 3.559 Å (Chao et al., Journal of Applied Physics, 1963; COD 1510318). The relaxed volume is 6.2% larger."], "notes_on_the_results": {"notes": ["Relaxed YAu: space group Pm-3m, 2 atoms in the primitive cell, 23.93 Å³ per atom, 9.92 g/cm³", "Neighbours: Y has 8 Au at 3.14 Å and 6 Y at 3.63 Å. Au has 8 Y at 3.14 Å [cube]. The shortest Au–Au distance is 3.63 Å.", "Formation energy: −0.867 eV per atom, from hcp Y (space group P6_3/mmc) and fcc Au (space group Fm-3m).", "Magnetism: no moments. No lower state came from starting with parallel or opposed spins.", "Band gap (revPBE): none, so it is a metal. The density of states at the Fermi level, averaged over about 0.1 eV, is 0.56 per eV per atom."]}, "run_times": {"this_calculation": ["revPBE single point, 8 runs: from 1 s (2 atoms, 256 k-points, spin-polarised) to 4 s (4 atoms, 512 k-points, spin-polarised, light settings) on 4 vCPUs (AMD EPYC), summing to 17 s.", "revPBE relaxation, 2 runs (2 atoms): 4 s (2,048 k-points, 5 steps) and 5 s (4,394 k-points, 4 steps) on 4 vCPUs (AMD EPYC).", "revPBE single point with band energies (2 atoms, 11×11×11 k-mesh, bands at 176 k-points): 2 s on 4 vCPUs (AMD EPYC).", "Together these used 1.9 vCPU-minutes."]}}